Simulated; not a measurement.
{"formula": "BaYb2O4", "space_group": "Pnma", "property": "electric field gradients and quadrupole couplings", "method": {"name": "r²SCAN", "program": "dft", "known_error": "In our tests on 74 crystals, none a known magnet or with a U, 83 quadrupole couplings lay typically 10% from the measured ones, but small ones can be far off, and in four salts with nearly degenerate d orbitals Fe's Mössbauer splittings were mostly 1.6 to 3 times too large."}, "notes": ["The gradients are for atoms at rest. Vzz is the tensor's principal value of largest size. A coupling is the size of eQVzz/h, for the isotope's tabulated quadrupole moment Q (Stone, IAEA, INDC(NDS)-0833, 2021). A site's number counts its element's sites in the structure's order.", "Spin–orbit coupling is left out, which can move the gradients at and beside Yb. In our tests it moved some heavy elements' by next to nothing, and Bi's in Bi₂Se₃ by over half.", "The gradients are those of the magnetic state, whose order, uneven filling of the orbitals or slight distortion can give a site a gradient or an asymmetry that the structure's symmetry forbids. Where it makes a site's atoms differ, the largest is given. An NQR line leaves out the hyperfine field of that order, which would split it.", "The remaining notes are on the crystal's structure and ground state.", "r²SCAN binds trivalent Yb too weakly, by about 0.6 eV for each Yb atom beyond its usual error, and divalent YbCl₂ by 0.4, in our tests against measurement. It also puts Yb's filled 4f levels too high, which narrows the gap of a compound of divalent Yb or closes it.", "The ground state's band edges weren't searched for again with spin–orbit coupling, so its gap with that may be too wide. The ground state's two gaps alone don't show whether spin–orbit coupling has inverted the bands.", "Beside the open 4f shell of trivalent Ce, Eu or Yb, the gap in r²SCAN usually opens at the 4f levels, and was 4 to 8 times too narrow in our tests on five oxides.", "With spin–orbit coupling a gap in r²SCAN is usually too narrow, unless the bands are inverted, so it needn't be nearer the real one than the gap without.", "r²SCAN can choose the wrong magnetic order, or give one to a crystal that really has none."], "caution": "Some of these results are doubtful; see the notes after them.", "structure": {"cell": {"a": 10.287, "b": 3.401, "c": 11.982}, "sites": [["Ba", "4c", 0.2464, 0.25, 0.15], ["Yb", "4c", 0.0787, 0.25, 0.8921], ["Yb", "4c", 0.0723, 0.25, 0.389], ["O", "4c", 0.0692, 0.25, 0.5734], ["O", "4c", 0.2919, 0.25, 0.8424], ["O", "4c", 0.3862, 0.25, 0.5167], ["O", "4c", 0.4789, 0.25, 0.283]], "relaxed_in": "r²SCAN", "starting_structure": "a calculated one from the Materials Project"}, "values": {"sites": {"Ba": {"Vzz_1e21_V_per_m2": -11.1, "asymmetry": 0.62, "isotope": "137Ba", "quadrupole_coupling_size_MHz": 63.4, "highest_NQR_line_MHz": 33.7}, "Yb1": {"Vzz_1e21_V_per_m2": null}, "Yb2": {"Vzz_1e21_V_per_m2": null}, "O1": {"Vzz_1e21_V_per_m2": -1.13, "asymmetry": 0.29, "Vzz_axis": "along c (towards a neighbouring Yb)", "isotope": "17O", "quadrupole_coupling_size_MHz": 0.702, "highest_NQR_line_MHz": 0.207}, "O2": {"Vzz_1e21_V_per_m2": 0.99, "asymmetry": 0.36, "Vzz_axis": "at 65° to its shortest bond (to Yb)", "isotope": "17O", "quadrupole_coupling_size_MHz": 0.614, "highest_NQR_line_MHz": 0.18}, "O3": {"Vzz_1e21_V_per_m2": 0.47, "asymmetry": 0.89, "Vzz_axis": "at 90° to its shortest bond (to Yb)", "isotope": "17O", "quadrupole_coupling_size_MHz": 0.293, "highest_NQR_line_MHz": 0.079}, "O4": {"Vzz_1e21_V_per_m2": 1.47, "asymmetry": 0.46, "Vzz_axis": "along a", "isotope": "17O", "quadrupole_coupling_size_MHz": 0.91, "highest_NQR_line_MHz": 0.263}}}, "ground_state": {"method": "r²SCAN", "program": "dft", "energy_above_hull_meV_per_atom": 0, "magnetic_order": "ferromagnetic", "kind_of_order_is_decided_in_this_method": false}, "notes_on_the_results": {"notes": ["In 10²¹ V/m², Vzz comes out as +9.19 (asymmetry 0.34) at Yb1 and +8.99 (asymmetry 0.11) at Yb2. That isn't given as a value, since the f shell may be partly filled, and this calculation can't be relied on for which of its orbitals are filled.", "By Löwdin's projections, O1's p orbital along the axis of Vzz holds 1.68 electrons, and the two across it 1.65 each on average; O2's p orbital along the axis of Vzz holds 1.64 electrons, and the two across it 1.67 each on average; O4's p orbital along the axis of Vzz holds 1.63 electrons, and the two across it 1.67 each on average. These counts move charge from anions to cations, so they compare only between sites with like neighbours, and to about 0.03 electron. In our tests an imbalance of under 0.2 electron followed the gradient poorly.", "Where the asymmetry is near 1, Vzz's sign and axis say little.", "The remaining notes are on the crystal's structure and ground state.", "Learned potentials relaxed some other structures of this formula and put them higher, and DFT didn't calculate them, so one may still be lower.", "The magnetic order is undecided, since the lowest states are too close to rank with confidence."]}, "run_times": {"this_property": ["r²SCAN single point with electric field gradients (28 atoms, 96 k-points, spin-polarised): 3.0 min on 16 vCPUs (AMD EPYC).", "r²SCAN single point (28 atoms, 96 k-points, spin-polarised): 3.1 min on 16 vCPUs (AMD EPYC).", "Together these used 97 vCPU-minutes."]}}